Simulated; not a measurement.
{"formula": "YRu4Sb12", "space_group": "Im-3", "property": "relaxed structure and formation energy", "method": {"name": "r²SCAN", "program": "dft", "known_error": "On compounds other than oxides and halides in our tests, it missed measured formation enthalpies by 0.06 eV per atom and volumes by 1.6% on average. Its competing phases and elements may have used any of our builds. Put on one zero, their energies agreed within 0.13 meV per atom in nine of ten, but about one magnetic run in fifty ended in another state."}, "notes": ["A learned potential took the relaxation's first steps, and DFT finished it. No distortion of lower symmetry was looked for, except any that an order of spins or orbitals brings, so the crystal may be unstable against one.", "The values with spin–orbit coupling rest on a further run, with no atom moved. All the others leave it out.", "The hull is built from a list of measured and predicted phases of these elements, in the same method. Most of those were relaxed by a learned potential and then loosely by DFT, which in a few left the potential's cell as it was.", "In our tests the cohesive energies of 22 transition metals missed by 0.4 eV per atom on average, and a compound carries its elements' errors in proportion.", "The states at the Fermi level are averaged over about 0.1 eV.", "The formation energy is relative to hcp Y (ferromagnetic in r²SCAN, unlike the real metal; the moments lower that metal by about 40 meV per Y atom), hcp Ru and rhombohedral Sb.", "Our list of phases has no other structure of this formula, so none was compared."], "structure": {"cell": {"a": 9.321}, "sites": [["Y", "2a", 0, 0, 0], ["Ru", "8c", 0.25, 0.25, 0.25], ["Sb", "24g", 0, 0.1569, 0.3395]], "relaxed_in": "r²SCAN", "before_relaxation": {"source": "a calculated one from the Alexandria database", "space_group": "Im-3", "cell": {"a": 9.376}, "sites": [["Y", "2a", 0, 0, 0], ["Ru", "8c", 0.25, 0.25, 0.25], ["Sb", "24g", 0, 0.1574, 0.3386]]}}, "values": {"formation_energy_eV_per_atom": -0.329, "energy_above_hull_meV_per_atom": 38, "cohesive_energy_eV_per_atom": 3.85, "band_gap_eV": 0.0, "states_at_fermi_level_per_eV_per_atom": 0.56, "unenhanced_sommerfeld_coefficient_mJ_per_K2_per_mol_of_atoms": 1.32, "density_g_per_cm3": 8.01, "volume_Å3_per_atom": 23.82, "magnetic_order": "none", "formation_energy_with_spin_orbit_eV_per_atom": -0.327, "band_gap_with_spin_orbit_eV": 0.0, "states_at_fermi_level_with_spin_orbit_per_eV_per_atom": 0.53, "dimensions_of_bonding": 3, "is_polar": false, "nearest_neighbours_Å": {"Ru–Sb": 2.62, "Y–Sb": 3.49}, "neighbours": {"Y": "12 Sb at 3.49 Å [distorted icosahedron]", "Ru": "6 Sb at 2.62 Å [octahedron, angles 85 to 95°]", "Sb": "2 Ru at 2.62 Å (125° apart), 2 Sb at 2.93 and 2.99 Å and 1 Y at 3.49 Å"}, "lowest_mixture_of_other_formulas": [{"formula": "RuSb2", "space_group": "Pnnm", "share_of_atoms": 0.706, "formation_energy_eV_per_atom": -0.286, "structure_is_from": "the Materials Project"}, {"formula": "Sb", "share_of_atoms": 0.176}, {"formula": "YSb", "space_group": "Fm-3m", "share_of_atoms": 0.118, "formation_energy_eV_per_atom": -1.399, "structure_is_from": "the Materials Project"}], "energy_above_that_mixture_meV_per_atom": 38}, "notes_on_the_results": {"notes": ["The relaxed crystal is itself among the listed phases, one built by analogy with a form of CeRu₄Sb₁₂.", "No moments survive from a start with parallel spins."]}, "run_times": {"relaxation_and_ground_state": ["The learned potential PET-MAD, first guess at the structure, which DFT may not use (17 atoms): 14 s on 4 vCPUs (AMD EPYC).", "r²SCAN single point, 4 runs (17 atoms): from 9 s (5×5×5 k-mesh, light settings) to 22 s (6×6×6 k-mesh) on 4 vCPUs, summing to 58 s.", "r²SCAN relaxation (17 atoms, 5×5×5 k-mesh, 4 steps): 8 s on 16 vCPUs (Intel Xeon).", "r²SCAN single point with band energies (17 atoms, 5×5×5 k-mesh, bands at 35 k-points): 7 s on 16 vCPUs (AMD EPYC).", "r²SCAN single point with density of states (17 atoms, 4×4×4 k-mesh, 8×8×8 k-mesh for the density of states): 12 s on 16 vCPUs (AMD EPYC).", "r²SCAN+SOC single point with density of states (17 atoms, 4×4×4 k-mesh, 8×8×8 k-mesh for the density of states): 24 s on 16 vCPUs (AMD EPYC).", "Together these used 18 vCPU-minutes."]}}